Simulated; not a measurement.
{"formula": "Fe7O2F14", "space_group": "P-1", "property": "electric field gradients and quadrupole couplings", "method": {"name": "r²SCAN+U (U = 2.5 eV on Fe)", "program": "dft", "known_error": "In our tests on 74 crystals, none a known magnet or with a U, 83 quadrupole couplings lay typically 10% from the measured ones, but small ones can be far off, and in four salts with nearly degenerate d orbitals Fe's Mössbauer splittings were mostly 1.6 to 3 times too large."}, "notes": ["The gradients are for atoms at rest. Vzz is the tensor's principal value of largest size. A coupling is the size of eQVzz/h, for the isotope's tabulated quadrupole moment Q (Stone, IAEA, INDC(NDS)-0833, 2021). A site's number counts its element's sites in the structure's order.", "The gradients are those of the magnetic state, whose order, uneven filling of the orbitals or slight distortion can give a site a gradient or an asymmetry that the structure's symmetry forbids. Where it makes a site's atoms differ, the largest is given. An NQR line leaves out the hyperfine field of that order, which would split it.", "The remaining notes are on the crystal's structure and ground state.", "In our tests on five chlorides and bromides, the gap in r²SCAN with a U was up to 1.5 eV too narrow. We have tested no fluoride, whose gap may be several eV too narrow.", "r²SCAN+U can choose the wrong magnetic order, or give one to a crystal that really has none."], "caution": "Some of these results are doubtful; see the notes after them.", "structure": {"cell": {"a": 4.717, "b": 5.963, "c": 10.377, "alpha": 93.86, "beta": 90.16, "gamma": 92.14}, "sites": [["Fe", "1a", 0, 0, 0], ["Fe", "1c", 0, 0.5, 0], ["Fe", "1f", 0.5, 0, 0.5], ["Fe", "2i", 0.0127, 0.2329, 0.7431], ["Fe", "2i", 0.4962, 0.7185, 0.7489], ["O", "2i", 0.1659, 0.2496, 0.9098], ["F", "2i", 0.2367, 0.4734, 0.6805], ["F", "2i", 0.2395, 0.0242, 0.1856], ["F", "2i", 0.2374, 0.5149, 0.1688], ["F", "2i", 0.2442, 0.7882, 0.4029], ["F", "2i", 0.2546, 0.7271, 0.9195], ["F", "2i", 0.2557, -0.0016, 0.6595], ["F", "2i", 0.3169, 0.2373, 0.427]], "relaxed_in": "r²SCAN+U (U = 2.5 eV on Fe)", "starting_structure": "a calculated one from the Materials Project"}, "values": {"sites": {"Fe1": {"Vzz_1e21_V_per_m2": 8.06, "asymmetry": 0.22}, "Fe2": {"Vzz_1e21_V_per_m2": -14.2, "asymmetry": 0.3}, "Fe3": {"Vzz_1e21_V_per_m2": -7.45, "asymmetry": 0.98}, "Fe4": {"Vzz_1e21_V_per_m2": -9.77, "asymmetry": 0.56}, "Fe5": {"Vzz_1e21_V_per_m2": 16.0, "asymmetry": 0.4}, "O": {"Vzz_1e21_V_per_m2": -2.82, "asymmetry": 0.76, "Vzz_axis": "at 77° to its shortest bond (to Fe)", "isotope": "17O", "quadrupole_coupling_size_MHz": 1.74, "highest_NQR_line_MHz": 0.48}, "F1": {"Vzz_1e21_V_per_m2": 9.91, "asymmetry": 0.12}, "F2": {"Vzz_1e21_V_per_m2": 7.05, "asymmetry": 0.86}, "F3": {"Vzz_1e21_V_per_m2": -7.17, "asymmetry": 0.25}, "F4": {"Vzz_1e21_V_per_m2": 10.5, "asymmetry": 0.09}, "F5": {"Vzz_1e21_V_per_m2": -6.63, "asymmetry": 0.97}, "F6": {"Vzz_1e21_V_per_m2": -7.8, "asymmetry": 0.98}, "F7": {"Vzz_1e21_V_per_m2": 6.59, "asymmetry": 0.9}}}, "ground_state": {"method": "r²SCAN+U", "program": "dft", "energy_above_hull_meV_per_atom": 76, "magnetic_order": "ferrimagnetic"}, "notes_on_the_results": {"notes": ["By Löwdin's projections, O's p orbital along the axis of Vzz holds 1.76 electrons, and the two across it 1.71 each on average. These counts move charge from anions to cations, so they compare only between sites with like neighbours, and to about 0.03 electron. In our tests an imbalance of under 0.2 electron followed the gradient poorly.", "Where the asymmetry is near 1, Vzz's sign and axis say little.", "The remaining notes are on the crystal's structure and ground state.", "The electrons with a U may settle in several states, and this is the lowest that a search found in this cell."]}, "run_times": {"this_property": ["r²SCAN+U single point with electric field gradients (23 atoms, 144 k-points, spin-polarised): 99 s on 16 vCPUs (AMD EPYC).", "r²SCAN+U single point (23 atoms, 144 k-points, spin-polarised): 2.0 min on 16 vCPUs (AMD EPYC).", "Together these used 59 vCPU-minutes."]}}